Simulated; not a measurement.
{"formula": "CdNiGa4O8", "space_group": "R3m", "property": "refractive index and optical absorption", "method": {"name": "r²SCAN+U by independent particles, moved to HSE06's gap, without excitons, local fields, phonons or spin–orbit coupling", "program": "dft", "known_error": "We have no test on magnets, and in our tests on 54 other crystals with direct gaps over 1.2 eV, it missed the refractive index measured below the gap by 3% on average."}, "notes": ["In a magnet one shift for all transitions is crude, and those within an ion's own shell, which colour many such crystals, are missing.", "The onsets share the error of HSE06's gap. In our tests on 44 magnetic insulators of 3d metals, HSE06 missed the measured gap, mostly an edge of absorption, by 0.7 eV on average, and was usually too wide.", "The remaining notes are on the crystal's structure and ground state.", "In our tests on oxides of divalent Mn or Ni, the gap in r²SCAN with a U was mostly too narrow, by up to 1.8 eV.", "r²SCAN+U can choose the wrong magnetic order, or give one to a crystal that really has none."], "values": {"refractive_index_at_long_wavelengths": 1.95, "electronic_permittivity": 3.81, "refractive_index_at_589_nm": 2.0, "refractive_index_at_589_nm_by_polarisation": {"across c": 1.99, "along c": 2.0}, "birefringence_at_long_wavelengths": 0.005, "birefringence_at_589_nm": 0.007, "abbe_number": null, "onset_of_direct_absorption_at_1_per_μm_eV": 3.19, "onset_above_band_gap_eV": 0.67, "onset_of_direct_absorption_at_10_per_μm_eV": 4.8, "direct_absorption_at_589_nm_per_μm": 0, "efficiency_of_an_ideal_solar_cell_0.5_μm_thick_by_direct_absorption_percent": 2.9}, "structure": {"cell": {"a": 5.98, "c": 14.669}, "sites": [["Cd", "3a", 0, 0, 0], ["Ni", "3a", 0, 0, 0.3758], ["Ga", "3a", 0, 0, 0.7567], ["Ga", "9b", 0.1631, 0.8369, 0.2114], ["O", "3a", 0, 0, 0.1421], ["O", "3a", 0, 0, 0.6228], ["O", "9b", 0.159, 0.841, 0.4676], ["O", "9b", 0.1884, 0.8116, 0.951]], "relaxed_in": "r²SCAN+U (U = 2.4 eV on Ni)", "starting_structure": "a calculated one from the Alexandria database"}, "ground_state": {"method": "r²SCAN+U", "program": "dft", "energy_above_hull_meV_per_atom": 51, "magnetic_order": "antiferromagnetic"}, "notes_on_the_results": {"notes": ["Every transition is moved up by 1.03 eV, which makes the least direct gap 2.52 eV, as in HSE06. That is also its band gap.", "The transition across r²SCAN+U's least direct gap is weak: its Kane energy 2|p|²/m is 0.04 eV, as a mean over polarisations (0.06 across c and 0.00 along c). That is summed over the 2 transitions within about 0.03 eV of the lowest. The first transition at that point whose mean Kane energy is 1 eV or more lies 0.62 eV higher.", "Direct absorption that is under 1 per μm, but can still matter in a thick piece, begins at the least direct gap of 2.52 eV.", "The polarisations' onsets lie close together: their spread, from where one reaches 1 per μm to where all do, is 0.06 eV.", "Up to 10 eV, the mean ε₂, smoothed by 0.1 eV, has a peak of 3.3 at 7.4 eV.", "The mean index rises by 0.0392 from 656 to 486 nm, for an Abbe number of 25.4, which doesn't count, since the crystal absorbs at or near those wavelengths.", "Sunlight (AM1.5G) offers 6.0 mA/cm² above the band gap of 2.52 eV, of which a film 500 nm thick on a mirror, with no reflection at its front, absorbs 1.5. With only the radiative loss of a perfect absorber with that gap, a film's efficiency would be 2.9%."]}, "run_times": {"this_property": ["HSE06 single point with band energies (28 atoms, 36 k-points, bands at 2 k-points, spin-polarised): 2.6 min on 16 vCPUs (Intel Xeon).", "r²SCAN+U single point with independent-particle optics (28 atoms, 200 k-points, 220 bands, k·p interpolation between the k-points, spin-polarised): 87 s on 16 vCPUs (Intel Xeon).", "r²SCAN+U single point with independent-particle optics (28 atoms, 200 k-points, 1 k-point for the optics, 45 empty bands, spin-polarised): 95 s on 16 vCPUs (Intel Xeon).", "Together these used 90 vCPU-minutes."]}}